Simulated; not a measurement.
{"formula": "BaZn3Sn4O12", "space_group": "Im-3", "property": "point defect", "of": {"defect": "F on O's site"}, "method": {"name": "r²SCAN supercell at one k-point, searched from several starting structures in PBEsol, corrected for its size, and set against HSE06's band edges", "program": "VASP 6.6.1, with our DFT code for the band edges and the permittivity, and pydefect 0.10.1 for the correction"}, "notes": ["Charges from +1 to −1 were calculated, in a supercell of 80 atoms whose images lie 11.0 Å apart. There, at one mean-value k-point, away from Γ, VASP relaxed ten defect structures with PBEsol, and then, with r²SCAN, the best at each charge that the defect held. A relaxation stops, often at its first step in the second functional, once it is predicted to gain under 4 meV more in the first or 8 meV in the second, and that gain is counted. One that runs out of steps may have up to 50 meV left. The size correction (after Kumagai and Oba) uses a static permittivity of 22.", "The remaining notes are on the crystal's structure and ground state.", "The gap of an oxide of Zn, Cd, In or tetravalent Sn in r²SCAN is often half the real one."], "caution": "Some of these results are doubtful; see the notes after them.", "values": {"host_band_gap_eV": 2.95, "stable_charges": [1, 0], "transition_levels": [{"charges": "+1/0", "above_valence_band_eV": 2.95, "below_conduction_band_eV": 0.01, "kind": "shallow donor"}], "formation_energy_with_fermi_level_at_valence_band_top_eV": {"+1": -2.04, "0": 0.91}, "formation_energy_with_fermi_level_in_mid_gap_eV": -0.56, "growth_for_these_energies": {"favours_the_defect": "most", "chemical_potentials_from_elements_at_0_K_eV": {"F": -4.32, "O": -2.8}, "in_equilibrium_with": ["the phases into which the crystal would decompose, in its place", "elemental Sn", "solid SnO₂ from the Materials Project", "solid BaSnO₃ from the Materials Project", "solid BaF₂ from the Materials Project"]}}, "structure": {"cell": {"a": 7.794}, "sites": [["Ba", "2a", 0, 0, 0], ["Zn", "6b", 0, 0.5, 0.5], ["Sn", "8c", 0.25, 0.25, 0.25], ["O", "24g", 0, 0.1814, 0.3104]], "relaxed_in": "r²SCAN", "starting_structure": "a calculated one from the Alexandria database"}, "ground_state": {"method": "r²SCAN", "program": "our DFT code", "energy_above_hull_meV_per_atom": 79, "magnetic_order": "none"}, "notes_on_the_results": {"notes": ["Aligned by the mean electrostatic potential, HSE06's valence-band top lies 0.91 eV below r²SCAN's, and its conduction-band bottom 0.16 eV above r²SCAN's, whose gap is 1.89 eV with the supercell's settings. These values leave out spin–orbit coupling, which hardly changes the ground state's gap. Unless it is said below, a deep level stays put while those edges move, so its depth changes by that edge's shift.", "The level (+1/0) is shallow: no deeper state of its electron was found by a search that began in PBEsol, and a hydrogen-like model with a calculated band mass of 0.24 free-electron masses binds it by under 0.01 eV.", "At a charge of +1, it has 2 Sn at 2.18 Å, 1 Zn at 2.32 Å and 1 Ba at 2.79 Å, where O had 1 Zn at 2.04 Å, 2 Sn at 2.07 Å and 1 Ba at 2.80 Å.", "These energies put the crystal 79 meV per atom above its competing phases of other formulas, so it is taken as level with them, which narrows the chemical potentials' range or fixes them.", "At a charge of −1 the extra electrons spread widely from each of the search's usual starting structures that settled in PBEsol, whose conduction band lies too low. So four distorted starting structures were relaxed again at a k-point where that band lies 0.82 eV higher. None gave a settled structure with those electrons localised in the gap. A DX centre isn't ruled out.", "F₂ and O₂ are taken as no richer than at 1000 K and 1 bar, and all else is at 0 K. With the Fermi level less than 2.04 eV above the valence-band top its energy is below zero, so it would form until it had pushed the Fermi level back. No growth is in equilibrium with so unstable a crystal. Its own atoms' chemical potentials are on average 0.08 eV higher than those that are used, and one element's may be many times that, which would shift the formation energies, but not the levels.", "Only the nearest neighbours are listed, so longer bonds may be left out. HSE06 often makes so wide a gap too narrow, by a few tenths of an eV or, in the widest, by over 2 eV, so levels may lie further from one edge or both than is given, and one just inside the true gap may be missed. The edges' error also passes into the formation energies of charged states, and of those with a shallow or localised carrier."], "on_the_method": {"known_error": "Twenty donors' levels were 0.15 eV from measured ones on average, but the seven deeper than 0.1 eV were 0.4 off and the worst 1.4; formation energies were 0.5 eV off for Schottky and Frenkel pairs, nearly all in halides, and a like calculation of neutral oxygen vacancies was 0.8 eV off."}}, "run_times": {"this_property": ["Our DFT code, r²SCAN single point (20 atoms, 32 k-points): 7 s on 4 vCPUs (Intel Xeon).", "Our DFT code, HSE06 single point with band energies (20 atoms, 32 k-points, bands at 1 k-point): 53 s on 16 vCPUs (Intel Xeon).", "Our DFT code, r²SCAN single point with band energies (20 atoms, 5×5×5 k-mesh, bands at 4 k-points): 11 s on 4 vCPUs (Intel Xeon).", "Our DFT code, r²SCAN DFPT Γ-point phonons, permittivity and Born charges with their ground state (20 atoms, 4×4×4 k-mesh, further k-points of its own for the field's response): 71 s on 16 vCPUs (Intel Xeon).", "Our DFT code, r²SCAN DFPT Γ-point phonons with their ground state (20 atoms, 256 k-points): 1.7 min on 16 vCPUs (Intel Xeon).", "pydefect, finite-size charge corrections, 10 runs: 3 s each on 4 vCPUs (AMD EPYC), summing to 30 s.", "Its runs, timed or not, include those on the perfect crystal, and any on an element, but not those behind its hull of competing phases."]}}